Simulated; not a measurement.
{"formula": "Mg3Cu2Zn2P4", "space_group": "P-3m1", "property": "band gap", "method": {"name": "HSE06, without phonons or spin–orbit coupling, but for the values that name the coupling", "program": "dft", "known_error": "In our tests on 80 compounds of Cu or Ag, HSE06 missed the measured gap by 0.35 eV on average, and was usually too narrow."}, "notes": ["The change that spin–orbit coupling makes to the gap is from HSE06 made self-consistent with it.", "Coordinates of k are in the reciprocal axes of the conventional cell."], "caution": "The crystal's structure or ground state is in some doubt; see the notes after the results.", "structure": {"cell": {"a": 3.911, "c": 13.509}, "sites": [["Mg", "1a", 0, 0, 0], ["Mg", "2c", 0, 0, 0.2588], ["Cu", "2d", "1/3", "2/3", 0.1335], ["Zn", "2d", "1/3", "2/3", 0.5643], ["P", "2d", "1/3", "2/3", 0.3769], ["P", "2d", "1/3", "2/3", 0.8705]], "relaxed_in": "r²SCAN", "starting_structure": "a calculated one from the Open Quantum Materials Database"}, "values": {"band_gap_eV": 0.15, "gap_type": "indirect", "valence_top_at": "Γ", "conduction_bottom_at": "L", "least_direct_gap_eV": 1.34, "least_direct_gap_at": "Γ", "band_gap_with_spin_orbit_eV": 0.13, "conduction_bottom_with_spin_orbit_at": "near k = (0.48, 0, 0.43)", "least_direct_gap_with_spin_orbit_eV": 1.32}, "ground_state": {"method": "r²SCAN", "program": "dft", "energy_above_hull_meV_per_atom": 27, "band_gap_eV": 0.0, "magnetic_order": "none"}, "notes_on_the_results": {"notes": ["The remaining notes are on the crystal's structure and ground state.", "The ground state's bands, in r²SCAN, touch or overlap only slightly, and that functional can close a real gap."]}, "run_times": {"this_property": ["HSE06 single point with band energies (11 atoms, 98 k-points, bands at 2 k-points): 59 s on 16 vCPUs (AMD EPYC).", "r²SCAN+SOC single point with band energies (11 atoms, 225 k-points, with a search for the band edges over many further k-points): 17 s on 16 vCPUs (AMD EPYC).", "HSE06+SOC single point with band energies (11 atoms, 98 k-points, bands at 2 k-points): 2.0 min on 32 vCPUs (AMD EPYC).", "Together these used 86 vCPU-minutes."]}}